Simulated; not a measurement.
{"formula": "LaYNiIr", "space_group": "Amm2", "property": "relaxed structure and formation energy", "method": {"name": "r²SCAN", "program": "our DFT code", "known_error": "On alloys and other crystals with few anions or none in our tests, it missed measured formation enthalpies by 0.05 eV per atom and volumes by 1.5% on average. Its competing phases and elements may have used any of our builds. Put on one zero, their energies agreed within 0.13 meV per atom in nine of ten, but about one magnetic run in fifty ended in another state."}, "notes": ["A learned potential took the relaxation's first steps, and DFT finished it. No distortion of lower symmetry was looked for, except any that an order of spins or orbitals brings, so the crystal may be unstable against one.", "The values with spin–orbit coupling rest on a further run, with no atom moved. All the others leave it out. In our tests on six compounds, our DFT code and VASP differed by 0.01 eV per atom on average in the coupling's effect on the formation energy.", "The hull is built from a list of measured and predicted phases of these elements, in the same method. Most of those were relaxed by a learned potential and then loosely by DFT, which in a few left the potential's cell as it was.", "In our tests the cohesive energies of 22 transition metals missed by 0.4 eV per atom on average, and a compound carries its elements' errors in proportion.", "The states at the Fermi level are averaged over about 0.1 eV.", "Our list of phases has no other structure of this formula, so none was compared."], "values": {"formation_energy_eV_per_atom": -0.577, "energy_above_hull_meV_per_atom": 52, "cohesive_energy_eV_per_atom": 5.53, "band_gap_eV": 0.0, "states_at_fermi_level_per_eV_per_atom": 0.59, "unenhanced_sommerfeld_coefficient_mJ_per_K2_per_mol_of_atoms": 1.39, "density_g_per_cm3": 9.01, "volume_Å3_per_atom": 22.05, "magnetic_order": "none", "formation_energy_with_spin_orbit_eV_per_atom": -0.564, "band_gap_with_spin_orbit_eV": 0.0, "states_at_fermi_level_with_spin_orbit_per_eV_per_atom": 0.61, "dimensions_of_bonding": 3, "is_polar": true, "nearest_neighbours_Å": {"Ni–Ir": 2.64, "Y–Ir": 2.92, "La–Ni": 2.96}, "neighbours": {"La": "4 Ni at 2.96 Å, 3 Ir (1 at 3.00 and 2 at 3.12 Å), 6 Y (2 at 3.69 and 4 at 3.71 Å) and 2 La at 3.93 Å", "Y": "4 Ir at 2.92 Å, 3 Ni (2 at 3.00 and 1 at 3.16 Å) and 6 La (2 at 3.69 and 4 at 3.71 Å)", "Ni": "2 Ir at 2.64 Å (103° apart), 4 La at 2.96 Å and 3 Y (2 at 3.00 and 1 at 3.16 Å)", "Ir": "2 Ni at 2.64 Å (103° apart), 4 Y at 2.92 Å and 3 La (1 at 3.00 and 2 at 3.12 Å)"}, "shortest_distances_of_other_pairs_Å": {"Y–Y": 3.93, "Ni–Ni": 3.93, "Ir–Ir": 3.93}, "lowest_mixture_of_other_formulas": [{"formula": "La5Ir3", "space_group": "P4/ncc", "share_of_atoms": 0.4, "formation_energy_eV_per_atom": -0.729, "structure_is_from": "the Materials Project"}, {"formula": "Y15Ni32", "space_group": "F-43m", "share_of_atoms": 0.228, "formation_energy_eV_per_atom": -0.371, "structure_is_from": "the Materials Project"}, {"formula": "Y2Ni3Ir", "space_group": "R-3m", "share_of_atoms": 0.189, "formation_energy_eV_per_atom": -0.533, "structure_is_from": "Alexandria"}, {"formula": "Y5Ir3", "space_group": "P4/ncc", "share_of_atoms": 0.182, "formation_energy_eV_per_atom": -0.832, "structure_is_from": "the Materials Project"}], "energy_above_that_mixture_meV_per_atom": 52}, "structure": {"cell": {"a": 4.137, "b": 3.933, "c": 10.845}, "sites": [["La", "2a", 0, 0, 0], ["Y", "2b", 0.5, 0, 0.2813], ["Ni", "2b", 0.5, 0, 0.5725], ["Ir", "2a", 0, 0, 0.7234]], "relaxed_in": "r²SCAN", "before_relaxation": {"source": "a calculated one from the Alexandria database", "space_group": "Amm2", "cell": {"a": 4.22, "b": 3.92, "c": 10.811}, "sites": [["La", "2a", 0, 0, 0], ["Y", "2b", 0.5, 0, 0.2811], ["Ni", "2b", 0.5, 0, 0.5702], ["Ir", "2a", 0, 0, 0.7234]]}}, "notes_on_the_results": {"notes": ["The formation energy is relative to double hcp La, hcp Y (ferromagnetic in r²SCAN, unlike the real metal; the moments lower that metal by about 40 meV per Y atom), ferromagnetic fcc Ni and fcc Ir.", "No lower state came from starting with parallel spins."]}, "run_times": {"relaxation_and_ground_state": ["The learned potential PET-OMat, first guess at the structure, which DFT may not use (4 atoms): 6 s on 4 vCPUs (AMD EPYC).", "Our DFT code, r²SCAN single point, 4 runs (4 atoms): from 7 s (420 k-points, light settings) to 16 s (420 k-points, spin-polarised, light settings) on 4 vCPUs (AMD EPYC), summing to 46 s.", "Our DFT code, r²SCAN relaxation (4 atoms, 480 k-points, 7 steps): 22 s on 4 vCPUs (AMD EPYC).", "Our DFT code, r²SCAN relaxation (4 atoms, 2,352 k-points, 5 steps): 29 s on 16 vCPUs (AMD EPYC).", "Our DFT code, r²SCAN single point with band energies (4 atoms, 480 k-points, bands at 375 k-points): 16 s on 4 vCPUs (AMD EPYC).", "Our DFT code, r²SCAN single point with density of states (4 atoms, 1,890 k-points): 26 s on 4 vCPUs (AMD EPYC).", "Our DFT code, r²SCAN+SOC single point with density of states (4 atoms, 1,890 k-points): 29 s on 16 vCPUs (AMD EPYC).", "Together these used 23 vCPU-minutes."]}}